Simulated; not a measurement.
{"formula": "LiSmW2O8", "space_group": "P-1", "property": "relaxed structure and formation energy", "method": {"name": "r²SCAN", "program": "our DFT code", "known_error": "On compounds of trivalent lanthanides with 4f in the core in our tests, it missed measured volumes by 1.5% and five formation enthalpies by 0.1 eV per atom on average. Its competing phases and elements may have used any of our builds. Put on one zero, their energies agreed within 0.13 meV per atom in nine of ten, but about one magnetic run in fifty ended in another state."}, "notes": ["A learned potential took the relaxation's first steps, and DFT finished it. No distortion of lower symmetry was looked for, except any that an order of spins or orbitals brings, so the crystal may be unstable against one.", "The values with spin–orbit coupling rest on a further run, with no atom moved. All the others leave it out. In our tests on six compounds, our DFT code and VASP differed by 0.01 eV per atom on average in the coupling's effect on the formation energy.", "The hull is built from a list of measured and predicted phases of these elements, in the same method. Most of those were relaxed by a learned potential and then loosely by DFT, which in a few left the potential's cell as it was.", "A label such as W1 counts that element's sites, in the structure's order.", "The formation energy is relative to bcc Li, rhombohedral Sm, bcc W and O₂ molecules.", "The relaxed crystal is itself among the listed phases, one from the Materials Project.", "Sm is calculated as trivalent, with its 4f electrons held in the core, so their moment and levels are left out. Its PAW file is pslibrary's, regenerated with an added f projector that was set by agreement with VASP.", "Holding 4f in the core leaves false steps in formation energy from one lanthanide to the next. In our tests against measurement, and relative to La₂O₃, the sesquioxides in plain r²SCAN are bound too weakly by 0.4 eV for each Pr, 0.25 for Nd and 0.1 for Sm, and too strongly by up to 0.1 for Tb to Er and 0.2 for Tm. Gd's and Lu's, with 4f in the valence, are 0.15 and 0.2 too weak on that scale. The steps are smaller in alloys. The energy above the hull mostly cancels these steps. A frozen 4f shell overstates the lanthanides' contraction. In our r²SCAN tests against measured cells, insulators' volumes were typically 2% too large with Pr or Nd and 1 to 2% too small with Dy to Tm, against 0.5% too large with Y, La or Lu. Sm's empty 4f level may really lie below the conduction band, and narrow the gap.", "The gap in r²SCAN is usually too narrow, unless a real 4f level lies inside it.", "Its values with spin–orbit coupling are our DFT code's without it, plus the changes that VASP finds in r²SCAN, since our DFT code can't add it with our PAW files that hold 4f electrons in the core."], "values": {"formation_energy_eV_per_atom": -2.738, "energy_above_hull_meV_per_atom": 0, "band_gap_eV": 3.91, "gap_is_direct": false, "least_direct_gap_eV": 4.02, "density_g_per_cm3": 7.11, "volume_Å3_per_atom": 12.71, "magnetic_order_without_4f_moments": "none", "formation_energy_with_spin_orbit_eV_per_atom": -2.715, "band_gap_with_spin_orbit_eV": 3.85, "least_direct_gap_with_spin_orbit_eV": 3.96, "dimensions_of_bonding": 3, "is_polar": false, "nearest_neighbours_Å": {"W–O": 1.75, "Li–O": 1.92, "Sm–O": 2.38}, "neighbours": {"Li": "4 O (2 at 1.92, 1 at 2.02 and 1 at 2.39 Å) [LiO₄, with angles of 74 to 129°]", "Sm": "8 O at 2.38 to 2.54 Å", "W1": "6 O (5 at 1.75 to 2.01 and 1 at 2.32 Å) [WO₆ octahedron, uneven bonds, angles 74 to 107°]", "W2": "6 O (3 at 1.79 to 1.80 and 3 at 2.03 to 2.16 Å) [WO₆ octahedron, uneven bonds, angles 72 to 107°]", "O1": "1 Li at 1.92 Å and 3 W (1 at 2.01, 1 at 2.12 and 1 at 2.32 Å)", "O2": "1 W at 1.80 Å, 1 Li at 2.39 Å and 1 Sm at 2.42 Å", "O3": "2 W at 1.86 and 2.16 Å (112° apart) and 1 Sm at 2.39 Å", "O4": "1 W at 1.75 Å and 1 Sm at 2.45 Å", "O5 and O8": "1 W at 1.79 Å, 1 Li at 1.92 to 2.02 Å and 1 Sm at 2.40 to 2.49 Å", "O6": "1 W at 1.82 Å and 2 Sm at 2.38 and 2.54 Å", "O7": "2 W at 1.96 and 2.03 Å (107° apart) and 1 Sm at 2.38 Å"}, "shortest_distances_of_other_pairs_Å": {"Li–W": 2.85, "W–W": 3.2, "Sm–W": 3.45, "Li–Sm": 3.61}, "lowest_mixture_of_other_formulas": [{"formula": "Sm2W3O12", "space_group": "C2/c", "share_of_atoms": 0.708, "formation_energy_eV_per_atom": -2.859, "structure_is_from": "the Materials Project"}, {"formula": "Li2WO4", "space_group": "R-3", "share_of_atoms": 0.292, "formation_energy_eV_per_atom": -2.422, "structure_is_from": "the Materials Project"}], "energy_above_that_mixture_meV_per_atom": -6}, "structure": {"cell": {"a": 7.036, "b": 7.32, "c": 7.413, "alpha": 114.55, "beta": 115.21, "gamma": 91.23}, "sites": [["Li", "2i", 0.2466, 0.3274, 0.4984], ["Sm", "2i", 0.3207, 0.7129, 0.0418], ["W", "2i", 0.1459, 0.1021, 0.7909], ["W", "2i", 0.2416, 0.7045, 0.4717], ["O", "2i", 0.0153, 0.1723, 0.4877], ["O", "2i", 0.05, 0.4633, 0.249], ["O", "2i", 0.1144, 0.828, 0.2367], ["O", "2i", 0.2125, 0.0104, 0.9887], ["O", "2i", 0.3207, 0.6367, 0.6943], ["O", "2i", 0.3211, 0.3588, 0.9367], ["O", "2i", 0.3639, 0.01, 0.6974], ["O", "2i", 0.4574, 0.6928, 0.4018]], "relaxed_in": "r²SCAN", "before_relaxation": {"source": "a calculated one from the Materials Project", "space_group": "P-1", "cell": {"a": 7.186, "b": 7.419, "c": 7.479, "alpha": 113.82, "beta": 115.55, "gamma": 91.66}, "sites": [["Li", "2i", 0.2474, 0.3243, 0.4901], ["Sm", "2i", 0.3158, 0.712, 0.038], ["W", "2i", 0.1485, 0.1059, 0.7887], ["W", "2i", 0.2385, 0.7068, 0.4692], ["O", "2i", 0.019, 0.1724, 0.4919], ["O", "2i", 0.0508, 0.4596, 0.2474], ["O", "2i", 0.1153, 0.8273, 0.2367], ["O", "2i", 0.2089, 0.0071, 0.9856], ["O", "2i", 0.3159, 0.6361, 0.6954], ["O", "2i", 0.3229, 0.3648, 0.9421], ["O", "2i", 0.366, 0.0123, 0.7019], ["O", "2i", 0.4578, 0.6941, 0.4042]]}}, "notes_on_the_results": {"notes": ["Through its 4 O, Li shares an edge with 1 W, and corners with 3 Sm and 4 W. Through its 8 O, Sm shares edges with 1 Sm and 2 W, and corners with 3 Li and 6 W. Through its 6 O, W1 shares edges with 1 Sm and 3 W, and corners with 2 Li and 3 Sm. Through its 6 O, W2 shares edges with 1 Li, 1 Sm and 2 W, and corners with 2 Li and 3 Sm.", "Another structure of this formula, one built by analogy with a form of LiTbW₂O₈, in space group P2/c, lies 7 meV per atom above the crystal.", "No moments survive from a start with parallel spins.", "The band gap is indirect, from a point near k = (−0.43, 0.04, 0.29) to the zone-boundary point k = (0, 0.5, −0.5). The least direct gap lies at a point near k = (0.21, −0.24, 0.32). Here k is in the reciprocal axes of the conventional cell.", "In VASP's r²SCAN, the gap with spin–orbit coupling is 3.85 eV, against 3.91 eV without it."]}, "run_times": {"relaxation_and_ground_state": ["The learned potential PET-OMat, first guess at the structure, which DFT may not use (24 atoms): 14 s on 4 vCPUs (AMD EPYC).", "Our DFT code, r²SCAN single point, 2 runs (24 atoms): 21 s (36 k-points, spin-polarised) and 2.6 min (150 k-points) on 4 vCPUs (AMD EPYC).", "Our DFT code, r²SCAN relaxation (24 atoms, 36 k-points, 10 steps): 28 s on 16 vCPUs (Intel Xeon).", "Our DFT code, r²SCAN single point with band energies (24 atoms, 36 k-points, bands at 126 k-points): 10 s on 16 vCPUs (AMD EPYC).", "Our DFT code, r²SCAN single point with band energies (24 atoms, 36 k-points, bands at 61 k-points): 28 s on 4 vCPUs (Intel Xeon 6975P-C).", "Our DFT code, r²SCAN single point with band energies (24 atoms, 36 k-points, bands at 30 k-points): 3 s on one H100 GPU."]}}